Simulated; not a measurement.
{"formula": "Ge2SiO6", "space_group": "C2/c", "property": "doping limits", "method": {"name": "r²SCAN supercells of the charged native defects, at one k-point, corrected for their size, and set against HSE06's band edges", "program": "VASP 6.6.1, with our DFT code for the band edges and the permittivity, and pydefect 0.10.1 for the correction", "known_error": "Where two crystals' limits differed by 0.75 eV or more, the one with the lower value had reached the higher measured carrier density in 26 of 26 p-type pairs, mostly against three oxides, and 36 of 47 n-type ones, and in wide gaps the limits can be too hopeful by 0.7 eV or more."}, "notes": ["The limits are from vacancies of Ge, Si and O; interstitial Ge, Si and O; the antisites O on Si, O on Ge, Si on O, Ge on O and Ge on Si. Net charges are in brackets, with any spin. With its electrons paired, each is taken at its usual charges, or, if it has none, at growing charges of both signs, up to one that is too great for it, and beyond 4 only as far as its ions' full charges lead. Unpaired electrons are tried where one of those states has a level for them. A listed state needn't be the defect's stable one anywhere in the gap, and at a high charge may include carriers that the host traps beside it. The supercell has 72 atoms, and its images lie 10.6 Å apart. There, at one mean-value k-point, away from Γ, VASP relaxed 107 defect structures with PBEsol, and then, with r²SCAN, each defect's best at each charge that it held. A relaxation stops, often at its first step in the second functional, once it is predicted to gain under 4 meV more in the first or 8 meV in the second, and that gain is counted. One that runs out of steps may have up to 50 meV left. The size correction (after Kumagai and Oba) uses a static permittivity of 4.0 to 5.1 by axis.", "A limit is the Fermi level at which the first of these native defects costs nothing, and says nothing of whether a dopant dissolves or is shallow.", "The remaining notes are on the crystal's structure and ground state.", "The crystal's structure is within 0.1 Å of space group Ibam.", "The gap in r²SCAN is typically 20 to 30% too narrow, by our tests."], "caution": "Some of these results are doubtful; see the notes after them.", "values": {"host_band_gap_eV": 5.9, "p_type_limit_above_valence_band_eV": null, "n_type_limit_below_conduction_band_eV": null, "growth_for_these_limits": "the best for each doping"}, "structure": {"cell": {"a": 10.689, "b": 11.198, "c": 5.162, "beta": 118.77}, "sites": [["Ge", "8f", 0.2495, 0.0839, 0.378], ["Si", "4e", 0, 0.2509, 0.25], ["O", "8f", 0.0983, 0.3329, 0.537], ["O", "8f", 0.0989, 0.169, 0.1604], ["O", "8f", 0.2485, 0.0496, 0.7076]], "relaxed_in": "r²SCAN", "starting_structure": "a calculated one from the Alexandria database"}, "ground_state": {"method": "r²SCAN", "program": "our DFT code", "energy_above_hull_meV_per_atom": 76, "magnetic_order": "none"}, "notes_on_the_results": {"notes": ["Aligned by the mean electrostatic potential, HSE06's valence-band top lies 0.87 eV below r²SCAN's, and its conduction-band bottom 0.36 eV above r²SCAN's, whose gap is 4.68 eV with the supercell's settings. HSE06 can make a gap this wide too narrow, and both limits too hopeful. In our tests the limits were up to 0.7 eV too hopeful in main-group oxides and nitrides, and the gaps fell shortest in salts, while those of titanates and a tantalate were about right. The chemical potentials are bounded by the crystal's competing phases, calculated in our DFT code with r²SCAN at 0 K, and by O₂ at 1000 K and 1 bar, with free energies from CODATA and the NIST-JANAF tables. Any lower form of its own formula is ignored. These energies put the crystal 76 meV per atom above its competing phases of other formulas, so it is taken as level with them, which narrows the chemical potentials' range or fixes them. No growth is in equilibrium with so unstable a crystal. Its own atoms' chemical potentials are on average 0.08 eV higher than those that are used, and one element's may be many times that, which could shift a limit either way.", "p-type limit: not settled, since the whole cell rearranged around one form of interstitial Ge (4+) and one form of Ge on O (4+), which might pin first. The structures that did settle put it at 0.61 eV or more, counted from the valence-band top into the gap. With the Fermi level at that value, the O vacancy (2+) costs nothing. This is with chemical potentials, counted from the elements at 0 K, of −3.25 eV for Ge, −6.86 eV for Si and −1.10 eV for O, in equilibrium with O₂ gas at 1000 K and 1 bar, solid GeO₂ from the Materials Project and solid SiO₂ from the Materials Project.", "In that growth, with the Fermi level at the valence-band top, the formation energies, in the order in which the donors would pin it, are −1.22 eV for the O vacancy (2+), −0.98 eV for interstitial Ge (2+), −0.44 eV for interstitial Ge (3+, spin 1/2), −0.20 eV for Ge on O (4+), −0.15 eV for interstitial Ge (4+), 0.47 eV for Ge on O (3+, spin 1/2), 0.68 eV for interstitial Si (4+), 1.30 eV for Ge on O (2+), 2.57 eV for interstitial Si (3+, spin 1/2), 3.62 eV for Si on O (4+), 1.54 eV for the O vacancy (+, spin 1/2), 4.73 eV for Si on O (3+, spin 1/2), 5.50 eV for Si on O (2+), 2.86 eV for interstitial Ge (+, spin 1/2), 4.75 eV for Ge on O (+, spin 1/2) and 7.46 eV for O on Si (+, spin 1/2). Where a defect costs more at a greater charge, by these energies it never takes that charge with the Fermi level in the gap. For a lower form of interstitial Si (4+), a lower form of Si on O (4+) and Si on O (6+) there is only a rough estimate from PBEsol, by which each would pin the Fermi level later. Around the O vacancy (2+), one Ge atom nearby moves 1.3 Å away from the site, and then has 4 O at 1.72 to 2.03 Å, while one other Ge atom moves 0.8 Å away from the site.", "n-type limit: not settled, since the whole cell rearranged around the Si vacancy (4−), interstitial O (2−), O on Si (6−) and Ge on O (4−), which might pin first. The structures that did settle put it at −0.94 eV or more, counted from the conduction-band bottom into the gap. Only with the Fermi level at that value would the Ge vacancy (4−) and Ge on O (2−) cost nothing. This is with chemical potentials, counted from the elements at 0 K, of −0.47 eV for Ge, −4.08 eV for Si and −2.49 eV for O, in equilibrium with solid GeO₂ from the Materials Project and solid SiO₂ from the Materials Project.", "In that growth, with the Fermi level at the conduction-band bottom, the formation energies, in the order in which the acceptors would pin it, are 3.76 eV for the Ge vacancy (4−), 1.88 eV for Ge on O (2−), 4.43 eV for the Ge vacancy (3−, spin 1/2), 6.95 eV for O on Si (4−), 2.09 eV for Ge on O (−, spin 1/2), 7.57 eV for O on Si (3−, spin 1/2), 6.64 eV for Si on O (2−), 7.66 eV for O on Ge (2−), 6.06 eV for Si on O (−, spin 1/2) and 9.46 eV for O on Ge (−, spin 1/2). Where a defect costs more at a greater charge, by these energies it never takes that charge with the Fermi level in the gap. For O on Si (2−), a lower form of O on Si (4−), O on Ge (4−), a lower form of Si on O (2−) and Si on O (4−) there is only a rough estimate from PBEsol, by which each would pin the Fermi level later. Around the Ge vacancy (4−), one Ge atom nearby moves 1.6 Å, to lie between two empty sites, and then has 6 O at 1.79 to 2.11 Å.", "O on Si (2+), O on Ge (2+), Ge on O (6+) and Ge on O (5+) are left out, since each doesn't hold that charge here, and takes electrons from the valence band or from distant atoms. O on Ge (6−), Ge on Si (2−) and Ge on Si (−) are left out, since each doesn't hold that charge here, and gives electrons to the conduction band or to distant atoms. Whether a defect holds a charge was tested only in PBEsol or r²SCAN, so a state that is left out might be held with the Fermi level between r²SCAN's band edge and HSE06's."]}, "run_times": {"this_property": ["Our DFT code, r²SCAN single point, 2 runs (18 atoms): 11 s (45 k-points) and 33 s (144 k-points) on 4 vCPUs (Intel Xeon).", "Our DFT code, HSE06 single point with band energies (18 atoms, 18 k-points, bands at 1 k-point): 44 s on 16 vCPUs (AMD EPYC).", "Our DFT code, r²SCAN single point with band energies (18 atoms, 81 k-points, bands at 4 k-points): 22 s on 4 vCPUs (Intel Xeon Platinum 8488C).", "Our DFT code, r²SCAN DFPT Γ-point phonons, permittivity and Born charges with their ground state (18 atoms, 45 k-points, further k-points of its own for the field's response): 25 s on 16 vCPUs (AMD EPYC).", "pydefect, finite-size charge corrections, 133 runs: 2 to 7 s each on 4 vCPUs, summing to 6.6 min.", "Our DFT code, r²SCAN DFPT permittivity and Born charges with their ground state (18 atoms, 45 k-points, further k-points of its own for the field's response): 22 s on 16 vCPUs (AMD EPYC).", "Our DFT code, RPA@r²SCAN dielectric matrix at one q-point with its ground state (18 atoms, 2 k-points, 1,130 empty bands, 150 eV screening cutoff): 23 s on 16 vCPUs (AMD EPYC).", "Our DFT code, DD-RSH-CAM single point (18 atoms, 18 k-points): 41 s on 16 vCPUs (AMD EPYC).", "Our DFT code, DD-RSH-CAM's screened stand-in single point with band energies (18 atoms, 18 k-points, bands at 1 k-point): 40 s on 16 vCPUs (Intel Xeon).", "Its runs, timed or not, include those on the perfect crystal, and any on an element, but not those behind its hull of competing phases."]}}